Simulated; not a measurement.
{"formula": "Rb2Pr2PaSe6", "space_group": "C2/m", "property": "refractive index and optical absorption", "method": {"name": "r²SCAN+rVV10 by independent particles, moved to HSE06's gap, without excitons, local fields, phonons or spin–orbit coupling", "program": "our DFT code", "known_error": "We have no test on magnets or with 4f electrons held in the core, and in our tests on 54 other crystals with direct gaps over 1.2 eV, it missed the refractive index measured below the gap by 3% on average."}, "notes": ["Spin–orbit coupling, which is left out, splits a partly filled f shell, and may change the gap and this spectrum markedly.", "The onsets share the error of HSE06's gap. We have no test on such magnets, and in our tests on four magnetic dioxides of actinides HSE06 missed the measured gap by 0.3 eV on average.", "Coordinates of k are in the reciprocal axes of the conventional cell.", "The remaining notes are on the crystal's structure and ground state.", "Few compounds of Pa have been made, so a missing competing phase is likelier than usual.", "Pr is calculated as trivalent, with its 4f electrons held in the core, so their moment and levels are left out. Its PAW file is pslibrary's, regenerated with an added f projector that was set by agreement with VASP.", "A partly filled 5f shell has several states in r²SCAN, and a calculation can end in one that is up to 0.1 eV per atom above the lowest, with another gap and another ranking of the magnetic orders.", "r²SCAN puts the filled 5f levels of protactinium too high and the empty ones too low, so the real gap may be much wider than r²SCAN's.", "The ground state's values with spin–orbit coupling are our DFT code's without it, plus the changes that VASP finds in r²SCAN, since our DFT code can't add it with our PAW files that hold 4f electrons in the core.", "r²SCAN+rVV10 can choose the wrong magnetic order, or give one to a crystal that really has none."], "caution": "Some of these results are doubtful; see the notes after them.", "structure": {"cell": {"a": 7.459, "b": 12.849, "c": 8.41, "beta": 107.5}, "sites": [["Rb", "4g", 0, 0.1701, 0], ["Pr", "4h", 0, 0.3338, 0.5], ["Pa", "2c", 0, 0, 0.5], ["Se", "4i", 0.2525, 0, 0.3011], ["Se", "8j", 0.2284, 0.1612, 0.6993]], "relaxed_in": "r²SCAN+rVV10", "starting_structure": "a calculated one from the Alexandria database"}, "values": {"refractive_index_at_long_wavelengths": 2.18, "electronic_permittivity": 4.74, "refractive_index_at_589_nm": 2.43, "refractive_index_at_589_nm_by_polarisation": {"perpendicular to the ab plane": 2.14, "along b": 2.55, "along a": 2.56}, "birefringence_at_long_wavelengths": 0.182, "birefringence_at_589_nm": 0.414, "abbe_number": null, "onset_of_direct_absorption_at_1_per_μm_eV": 2.09, "onset_above_band_gap_eV": 0.06, "onset_of_direct_absorption_at_10_per_μm_eV": 4.24, "direct_absorption_at_589_nm_per_μm": 1.4, "efficiency_of_an_ideal_solar_cell_0.5_μm_thick_by_direct_absorption_percent": 15.8}, "ground_state": {"method": "r²SCAN+rVV10", "program": "our DFT code", "energy_above_hull_meV_per_atom": 20, "magnetic_order_without_4f_moments": "ferromagnetic", "kind_of_order_is_decided_in_this_method": false}, "notes_on_the_results": {"notes": ["Every transition is moved up by 1.31 eV, which makes the least direct gap 2.03 eV, as in HSE06. That is also its band gap.", "The transition across r²SCAN+rVV10's least direct gap, at the zone-boundary point k = (0, 1, 0), is weak: its Kane energy 2|p|²/m is 0.04 eV, as a mean over polarisations. The first transition at that point whose mean Kane energy is 1 eV or more lies 2.17 eV higher.", "Some polarisation reaches 1 per μm at 2.06 eV, but from 3.35 to 3.90 eV none does, and only at 3.98 eV do they all. The first polarisation lies at 7° from a and the last at 3° from c, 62° apart. In between, the strongest absorption falls back to 0.18 per μm, at 3.44 eV.", "Up to 9 eV, the mean ε₂, smoothed by 0.1 eV, has peaks of 0.84 at 2.2 eV, 6.9 at 4.5 eV and 7.8 at 7.6 eV.", "Light of 589 nm lies above the direct gap, so the index there is the real part of a complex one, which we haven't tested and which can change fast with the wavelength. The mean index doesn't rise from 656 nm to 486, where it is 2.30 and 2.27, so it has no Abbe number.", "Sunlight (AM1.5G) offers 14.0 mA/cm² above the band gap of 2.03 eV, of which a film 500 nm thick on a mirror, with no reflection at its front, absorbs 10.0. With only the radiative loss of a perfect absorber with that gap, a film's efficiency would be 15.8%. That is as uncertain as the absorption near the edge.", "The shift exceeds the gap that it corrects, so the strength of the absorption near the edge is uncertain. Where that absorption is strong, the index is uncertain too, even at long wavelengths. In a magnet one shift for all transitions is crude, and those within an ion's own shell, which colour many such crystals, are missing. With Pa, spin–orbit coupling could lower the edge by anything from almost nothing to about 1.2 eV, and no value from this spectrum is corrected for that. If p, d or f levels of Pa form a band edge, spin–orbit coupling mixes them, which can brighten a weak or forbidden transition, though not one that parity forbids, and can shrink the spread between polarisations. The 4f electrons of Pr are held in the core, so every transition from or to them is missing, and the real crystal can absorb light below these onsets. r²SCAN+rVV10 misplaces the f levels of Pa, so the transitions from or to them are unreliable.", "A weaker band lies below the main absorption, and the onset at 1 per μm may be either's.", "The remaining notes are on the crystal's structure and ground state.", "The ground state's moments on protactinium are the spins alone, without the orbital moments that spin–orbit coupling brings. The real moments on protactinium, and their order, may be quite different, or they may vanish.", "The magnetic order is undecided, since the lowest states are too close to rank with confidence."]}, "run_times": {"this_property": ["Our DFT code, HSE06 single point with band energies, 2 runs (11 atoms, 3×3×3 k-mesh, bands at 5 k-points, spin-polarised): 3.3 to 13 min each on 16 vCPUs.", "Our DFT code, PBEsol+U single point, 2 runs (11 atoms, 8 k-points, spin-polarised): 6 to 84 s each on 4 vCPUs (AMD EPYC).", "Our DFT code, PBEsol+U search for the lowest filling of the orbitals (11 atoms, 8 k-points, spin-polarised, light settings): 12 s on 4 vCPUs (AMD EPYC).", "Our DFT code, r²SCAN+rVV10 single point with independent-particle optics, 2 runs (11 atoms, 100 k-points, spin-polarised): 31 s (1 k-point for the optics, 41 empty bands) and 5.0 min (88 empty bands, k·p interpolation between the k-points) on 16 vCPUs (AMD EPYC).", "Together these used 6.0 vCPU-hours."]}}